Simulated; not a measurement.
{"formula": "Fr2O2", "space_group": "Immm", "property": "spin–orbit splittings at the band edges", "method": {"name": "r²SCAN with spin–orbit coupling", "program": "dft", "known_error": "In our tests on 11 semiconductors with no atom heavier than tellurium, r²SCAN's split-off energies were typically 5% under the measured ones (in Carrier and Wei, arXiv:cond-mat/0403409), while its gaps are usually too narrow, and its spin splittings have had only one test against measurement (Sakano et al., arXiv:1205.3005)."}, "notes": ["The bands, and so the gap, were made self-consistent with spin–orbit coupling, with no atom moved.", "The crystal has an inversion, which with time reversal keeps every level twofold, so no band's spins are split.", "Coordinates of k are in the reciprocal axes of the conventional cell.", "The remaining notes are on the crystal's structure and ground state.", "Nearly all the compounds of Fr from which the hull is built are copies of like elements' compounds, so a missing competing phase is likelier than usual.", "The gap in r²SCAN+rVV10 is typically 20 to 30% too narrow, by our tests."], "values": {"r²SCAN_gap_without_the_coupling_eV": 1.65, "r²SCAN_gap_with_the_coupling_eV": 1.66, "valence_top_at": "Γ", "conduction_bottom_at": "near k = (0, 0.08, 0)", "valence_spin_splitting_meV": 0, "valence_spin_splitting_coefficient_α_eV_Å": 0, "conduction_spin_splitting_meV": 0, "conduction_spin_splitting_coefficient_α_eV_Å": 0}, "structure": {"cell": {"a": 4.308, "b": 6.609, "c": 7.72}, "sites": [["Fr", "4i", 0, 0, 0.2516], ["O", "4g", 0, 0.3864, 0]], "relaxed_in": "r²SCAN+rVV10", "starting_structure": "a guess, made by putting other elements into another crystal's structure, with its cell estimated from like compounds, by learned potentials and a fit to DFT's volumes"}, "ground_state": {"method": "r²SCAN+rVV10", "program": "dft", "energy_above_hull_meV_per_atom": 0, "magnetic_order": "none"}, "notes_on_the_results": {"notes": ["Without the coupling, neither edge is a threefold level that lies clear of the other bands, so no split-off energy is given."]}, "run_times": {"this_property": ["r²SCAN single point, 2 runs (4 atoms): 4 s (96 k-points) and 7 s (360 k-points) on 4 vCPUs (Intel Xeon).", "r²SCAN single point with band energies, 3 runs (4 atoms, 96 k-points): from 6 s (bands at 4 k-points) to 11 s (bands at 102 k-points) on 4 vCPUs (Intel Xeon), summing to 23 s.", "r²SCAN+SOC single point with band energies (4 atoms, 96 k-points, with a search for the band edges over many further k-points): 24 s on 16 vCPUs (Intel Xeon).", "Together these used 8.7 vCPU-minutes."]}}